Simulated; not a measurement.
{"formula": "Pt2Sc2O7", "space_group": "Fd-3m", "property": "refractive index and optical absorption", "method": {"name": "r²SCAN by independent particles, moved to HSE06's gap, without excitons, local fields, phonons or spin–orbit coupling", "program": "dft", "known_error": "In our tests on 54 crystals with direct gaps over 1.2 eV, it missed the refractive index measured below the gap by 3% on average, while Abbe numbers were about a quarter too high, and absorption near the edge was often only half the measured."}, "notes": ["If p, d or f levels of Pt form a band edge, spin–orbit coupling mixes them, which can brighten a weak or forbidden transition, though not one that parity forbids.", "If this gap lies between the filled and the empty d levels of Pt, excitations within that shell can absorb light far below it.", "The onsets share the error of HSE06's gap. We have no test on such crystals, and in our tests on nine compounds of Pd, Pt or Ir without moments, none an oxide, fluoride or chloride, HSE06 missed the measured gap by 0.3 eV on average, either way.", "Coordinates of k are in the reciprocal axes of the conventional cell.", "The remaining notes are on the crystal's structure and ground state.", "In our tests on compounds of Rh, Ir, Pd, Pt or Au with oxygen or a halogen, the gap in r²SCAN was typically 30 to 50% narrower than HSE06's, which may itself be too wide."], "caution": "Some of these results are doubtful; see the notes after them.", "structure": {"origin_choice": 2, "cell": {"a": 9.86}, "sites": [["Pt", "16c", 0, 0, 0], ["Sc", "16d", 0.5, 0.5, 0.5], ["O", "8b", 0.375, 0.375, 0.375], ["O", "48f", 0.3486, 0.125, 0.125]], "relaxed_in": "r²SCAN", "starting_structure": "a calculated one from the Materials Project"}, "values": {"refractive_index_at_long_wavelengths": 2.42, "electronic_permittivity": 5.85, "refractive_index_at_589_nm": 2.51, "abbe_number": 23, "onset_of_direct_absorption_at_1_per_μm_eV": 4.1, "onset_above_band_gap_eV": 0.54, "onset_of_direct_absorption_at_10_per_μm_eV": 4.7, "direct_absorption_at_589_nm_per_μm": 0, "efficiency_of_an_ideal_solar_cell_0.5_μm_thick_by_direct_absorption_percent": 0.0}, "ground_state": {"method": "r²SCAN", "program": "dft", "energy_above_hull_meV_per_atom": 0, "magnetic_order": "none"}, "notes_on_the_results": {"notes": ["Every transition is moved up by 1.43 eV, which makes the least direct gap 4.06 eV, as in HSE06. The band gap in HSE06 is 3.56 eV, and without phonons nothing is absorbed between the two.", "The transition across r²SCAN's least direct gap, at a point near k = (0.44, 0, 0), is weak: its Kane energy 2|p|²/m is 0.06 eV, as a mean over polarisations. That is summed over the 2 transitions within about 0.03 eV of the lowest. The first transition at that point whose mean Kane energy is 1 eV or more lies 1.19 eV higher.", "Up to 11 eV, the mean ε₂, smoothed, has 5 peaks, of which the lowest in energy and the most prominent are 9.8 at 5.5 eV, 11 at 5.9 eV, 7.8 at 7.4 eV and 8.1 at 8.2 eV.", "Spin–orbit coupling, which is left out, narrows the least direct gap by 0.21 eV, and may move the onsets by as much."]}, "run_times": {"this_property": ["HSE06 single point with band energies (22 atoms, 4×4×4 k-mesh, bands at 1 k-point): 44 s on 16 vCPUs (AMD EPYC).", "r²SCAN single point with independent-particle optics, 2 runs (22 atoms, 4×4×4 k-mesh): 13 s (1 k-point for the optics, 73 empty bands) and 2.5 min (97 empty bands) on 4 vCPUs (AMD EPYC).", "Together these used 22 vCPU-minutes."]}}